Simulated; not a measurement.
{"material": "amorphous Ti₀.₉La₀.₁O₁.₉₅ on GaN", "family": "amorphous insulators on GaN and silicon carbide", "design": {"channel": "GaN", "host": "Ti", "guest": "La", "share": 0.1, "nitrogen": 0}, "what": "one periodic stack of amorphous Ti₀.₉La₀.₁O₁.₉₅ and GaN(0001), with two interfaces", "formula": "Ga120La4Ti33H18N120O81", "method": "Quenched from the melt with the learned potential PET-MAD, and partly relaxed in r²SCAN with the channel's inner planes held. The barriers use this stack's line-up, HSE06 edges for the channel, and dielectric-dependent PBE0 edges for the vibrating glass. The channel is two mirrored halves, whose backs are capped with hydrogen and face each other across a gap.", "check_against_measurements": {"summary": "Barriers for holes were compared with 18 photoemission values from three groups, mostly of simple oxides on GaN. A change of insulator within one group's values was 0.63 eV off, against 1.03 eV for predicting no change, but among the metal oxides alone it was hardly better than predicting no change. Barriers for electrons failed the same check (1.6 eV off, no better than no change), and oxynitrides, the interface's own dipole and the other properties are unchecked.", "properties": {"barrier for holes": {"bar": "missed, with an error in a change of 0.63 eV, where 0.5 was allowed and predicting no change gives 1.03", "least_change_taken_as_resolved": "0.65 eV"}}, "failed": {"barrier for electrons": "an error in a change of 1.63 eV, against a bar of 0.50 and 1.60 for predicting no change"}}, "known_limit": "Against 12 measured cases on GaN and SiC, ten of this method's conduction edges were within about 0.8 eV, as often high as low. MgO's was about 3 eV too low, and that of an oxide of Al and Ti 1.5 eV too high. So a change in the barrier for electrons between insulators was no better than predicting none.", "caveats": ["By our own rule, a cell is partly crystallised if its cations' strongest Bragg peak is over half a perfect crystal's. Glassy ones have 0.15 to 0.4 of it, and some lie between.", "The hybrid's gaps of these glasses can miss those of real films by about 2 eV either way. Silica's is 9.9 eV against a measured 8.9 (Afanas'ev and Stesmans, 2000), and MgO's barriers on GaN are 2.3 eV for holes and 0.1 for electrons, against a measured 1.2 and 2.8 (Supardan and colleagues, 2019)."], "against_photoemission": "This very pair wasn't compared. In the check's TiO₂ on GaN, the insulator's conduction edge over the channel's valence edge is 0.53 eV above one group's measured value, and the barrier for holes is 0.34 eV above one group's measured value. This design may miss by another amount.", "quench_ps": 13.8, "partly_crystallised": false, "strongest_bragg_peak_of_the_cations": 0.306, "barriers_ev": {"electrons": 0.586, "holes": 1.008}, "r2scan_gap_at_one_k_point_ev": 2.077, "largest_force_left_ev_angstrom": 0.046, "structure_from_learned_potential": {"lattice_angstrom": [[9.567, 5.524, 0.0], [-9.567, 5.524, 0.0], [0.0, 0.0, 44.966]], "sites_fractional": [["Ga", 0.0004, 0.5024, 0.6224], ["Ga", 0.1637, 0.8317, 0.6247], ["Ga", 0.9979, 0.9962, 0.6239], ["Ga", 0.168, 0.3347, 0.6225], ["Ga", 0.3329, 0.6652, 0.6232], ["Ga", 0.3351, 0.1619, 0.6264], ["Ga", 0.4994, 0.5002, 0.6231], ["Ga", 0.667, 0.834, 0.6216], ["Ga", 0.4986, 0.9968, 0.6229], ["Ga", 0.6693, 0.3352, 0.6239], ["Ga", 0.8321, 0.6651, 0.6229], ["Ga", 0.8369, 0.1672, 0.6239], ["N", 0.168, 0.6684, 0.6098], ["N", 0.3307, 0.9965, 0.6096], ["N", 0.1679, 0.1648, 0.6116], ["N", 0.3336, 0.499, 0.6085], ["N", 0.499, 0.8308, 0.6091], ["N", 0.499, 0.3312, 0.6109], ["N", 0.6663, 0.6658, 0.6091], ["N", 0.8349, 0.0012, 0.6088], ["N", 0.6686, 0.1666, 0.6106], ["N", 0.8334, 0.5007, 0.6084], ["N", 0.9981, 0.8315, 0.6091], ["N", 0.0008, 0.3349, 0.6094], ["Ga", 0.167, 0.6675, 0.5663], ["Ga", 0.3324, 0.9995, 0.5665], ["Ga", 0.1673, 0.166, 0.567], ["Ga", 0.3336, 0.5001, 0.5657], ["Ga", 0.4996, 0.8329, 0.5658], ["Ga", 0.4995, 0.3325, 0.5669], ["Ga", 0.6668, 0.6663, 0.5658], ["Ga", 0.8341, 0.0005, 0.5658], ["Ga", 0.6673, 0.1669, 0.5666], ["Ga", 0.8332, 0.5002, 0.5657], ["Ga", 0.9999, 0.833, 0.5661], ["Ga", 0.9999, 0.3335, 0.566], ["N", 0.0, 0.5, 0.552], ["N", 0.1667, 0.8333, 0.552], ["N", 0.0, 0.0, 0.552], ["N", 0.1667, 0.3333, 0.552], ["N", 0.3333, 0.6667, 0.552], ["N", 0.3333, 0.1667, 0.552], ["N", 0.5, 0.5, 0.552], ["N", 0.6667, 0.8333, 0.552], ["N", 0.5, 0.0, 0.552], ["N", 0.6667, 0.3333, 0.552], ["N", 0.8333, 0.6667, 0.552], ["N", 0.8333, 0.1667, 0.552], ["Ga", 0.0, 0.5, 0.5085], ["Ga", 0.1667, 0.8333, 0.5085], ["Ga", 0.0, 0.0, 0.5085], ["Ga", 0.1667, 0.3333, 0.5085], ["Ga", 0.3333, 0.6667, 0.5085], ["Ga", 0.3333, 0.1667, 0.5085], ["Ga", 0.5, 0.5, 0.5085], ["Ga", 0.6667, 0.8333, 0.5085], ["Ga", 0.5, 0.0, 0.5085], ["Ga", 0.6667, 0.3333, 0.5085], ["Ga", 0.8333, 0.6667, 0.5085], ["Ga", 0.8333, 0.1667, 0.5085], ["N", 0.1667, 0.6667, 0.4942], ["N", 0.3333, 1.0, 0.4942], ["N", 0.1667, 0.1667, 0.4942], ["N", 0.3333, 0.5, 0.4942], ["N", 0.5, 0.8333, 0.4942], ["N", 0.5, 0.3333, 0.4942], ["N", 0.6667, 0.6667, 0.4942], ["N", 0.8333, 1.0, 0.4942], ["N", 0.6667, 0.1667, 0.4942], ["N", 0.8333, 0.5, 0.4942], ["N", 0.0, 0.8333, 0.4942], ["N", 1.0, 0.3333, 0.4942], ["Ga", 0.1667, 0.6667, 0.4507], ["Ga", 0.3333, 1.0, 0.4507], ["Ga", 0.1667, 0.1667, 0.4507], ["Ga", 0.3333, 0.5, 0.4507], ["Ga", 0.5, 0.8333, 0.4507], ["Ga", 0.5, 0.3333, 0.4507], ["Ga", 0.6667, 0.6667, 0.4507], ["Ga", 0.8333, 1.0, 0.4507], ["Ga", 0.6667, 0.1667, 0.4507], ["Ga", 0.8333, 0.5, 0.4507], ["Ga", 0.0, 0.8333, 0.4507], ["Ga", 1.0, 0.3333, 0.4507], ["N", 0.0, 0.5, 0.4365], ["N", 0.1667, 0.8333, 0.4365], ["N", 0.0, 0.0, 0.4365], ["N", 0.1667, 0.3333, 0.4365], ["N", 0.3333, 0.6667, 0.4365], ["N", 0.3333, 0.1667, 0.4365], ["N", 0.5, 0.5, 0.4365], ["N", 0.6667, 0.8333, 0.4365], ["N", 0.5, 0.0, 0.4365], ["N", 0.6667, 0.3333, 0.4365], ["N", 0.8333, 0.6667, 0.4365], ["N", 0.8333, 0.1667, 0.4365], ["Ga", 0.0, 0.5, 0.3929], ["Ga", 0.1667, 0.8333, 0.3929], ["Ga", 0.0, 0.0, 0.3929], ["Ga", 0.1667, 0.3333, 0.3929], ["Ga", 0.3333, 0.6667, 0.3929], ["Ga", 0.3333, 0.1667, 0.3929], ["Ga", 0.5, 0.5, 0.3929], ["Ga", 0.6667, 0.8333, 0.3929], ["Ga", 0.5, 0.0, 0.3929], ["Ga", 0.6667, 0.3333, 0.3929], ["Ga", 0.8333, 0.6667, 0.3929], ["Ga", 0.8333, 0.1667, 0.3929], ["N", 0.1667, 0.6667, 0.3787], ["N", 0.3333, 1.0, 0.3787], ["N", 0.1667, 0.1667, 0.3787], ["N", 0.3333, 0.5, 0.3787], ["N", 0.5, 0.8333, 0.3787], ["N", 0.5, 0.3333, 0.3787], ["N", 0.6667, 0.6667, 0.3787], ["N", 0.8333, 1.0, 0.3787], ["N", 0.6667, 0.1667, 0.3787], ["N", 0.8333, 0.5, 0.3787], ["N", 0.0, 0.8333, 0.3787], ["N", 1.0, 0.3333, 0.3787], ["H", 0.3333, 1.0, 0.356], ["H", 0.1667, 0.1667, 0.356], ["H", 0.3333, 0.5, 0.356], ["H", 0.5, 0.8333, 0.356], ["H", 0.6667, 0.6667, 0.356], ["H", 0.6667, 0.1667, 0.356], ["H", 0.8333, 0.5, 0.356], ["H", 0.0, 0.8333, 0.356], ["H", 1.0, 0.3333, 0.356], ["Ga", 0.0005, 0.5012, 0.0004], ["Ga", 0.1696, 0.8346, 0.0004], ["Ga", 0.999, 0.0026, 0.0003], ["Ga", 0.1662, 0.3346, 0.0008], ["Ga", 0.3353, 0.6705, 0.0011], ["Ga", 0.338, 0.1701, 0.001], ["Ga", 0.5021, 0.5071, 0.0004], ["Ga", 0.667, 0.8367, 0.0006], ["Ga", 0.4995, 0.0026, 0.0001], ["Ga", 0.6671, 0.3375, 0.9992], ["Ga", 0.8335, 0.6733, 0.9999], ["Ga", 0.8338, 0.1704, 0.9999], ["N", 0.166, 0.666, 0.0148], ["N", 0.334, 0.0018, 0.015], ["N", 0.1688, 0.1683, 0.0136], ["N", 0.3324, 0.5013, 0.0145], ["N", 0.5007, 0.8369, 0.0149], ["N", 0.5037, 0.341, 0.0142], ["N", 0.6681, 0.6717, 0.0153], ["N", 0.8328, 0.0039, 0.0148], ["N", 0.6664, 0.1706, 0.014], ["N", 0.8343, 0.5052, 0.0131], ["N", 0.0038, 0.8377, 0.0138], ["N", 0.9993, 0.3345, 0.015], ["Ga", 0.1665, 0.6664, 0.0579], ["Ga", 0.3336, 1.0, 0.0579], ["Ga", 0.167, 0.1667, 0.0575], ["Ga", 0.3333, 0.5001, 0.0578], ["Ga", 0.5004, 0.834, 0.0579], ["Ga", 0.5011, 0.3348, 0.0576], ["Ga", 0.667, 0.6674, 0.058], ["Ga", 0.8331, 0.0005, 0.0578], ["Ga", 0.6667, 0.1671, 0.0574], ["Ga", 0.8334, 0.5008, 0.0572], ["Ga", 0.0007, 0.8339, 0.0574], ["Ga", 0.9997, 0.3333, 0.0579], ["N", 0.0, 0.5, 0.072], ["N", 0.1667, 0.8333, 0.072], ["N", 0.0, 0.0, 0.072], ["N", 0.1667, 0.3333, 0.072], ["N", 0.3333, 0.6667, 0.072], ["N", 0.3333, 0.1667, 0.072], ["N", 0.5, 0.5, 0.072], ["N", 0.6667, 0.8333, 0.072], ["N", 0.5, 0.0, 0.072], ["N", 0.6667, 0.3333, 0.072], ["N", 0.8333, 0.6667, 0.072], ["N", 0.8333, 0.1667, 0.072], ["Ga", 0.0, 0.5, 0.1155], ["Ga", 0.1667, 0.8333, 0.1155], ["Ga", 0.0, 0.0, 0.1155], ["Ga", 0.1667, 0.3333, 0.1155], ["Ga", 0.3333, 0.6667, 0.1155], ["Ga", 0.3333, 0.1667, 0.1155], ["Ga", 0.5, 0.5, 0.1155], ["Ga", 0.6667, 0.8333, 0.1155], ["Ga", 0.5, 0.0, 0.1155], ["Ga", 0.6667, 0.3333, 0.1155], ["Ga", 0.8333, 0.6667, 0.1155], ["Ga", 0.8333, 0.1667, 0.1155], ["N", 0.1667, 0.6667, 0.1298], ["N", 0.3333, 1.0, 0.1298], ["N", 0.1667, 0.1667, 0.1298], ["N", 0.3333, 0.5, 0.1298], ["N", 0.5, 0.8333, 0.1298], ["N", 0.5, 0.3333, 0.1298], ["N", 0.6667, 0.6667, 0.1298], ["N", 0.8333, 1.0, 0.1298], ["N", 0.6667, 0.1667, 0.1298], ["N", 0.8333, 0.5, 0.1298], ["N", 0.0, 0.8333, 0.1298], ["N", 1.0, 0.3333, 0.1298], ["Ga", 0.1667, 0.6667, 0.1733], ["Ga", 0.3333, 1.0, 0.1733], ["Ga", 0.1667, 0.1667, 0.1733], ["Ga", 0.3333, 0.5, 0.1733], ["Ga", 0.5, 0.8333, 0.1733], ["Ga", 0.5, 0.3333, 0.1733], ["Ga", 0.6667, 0.6667, 0.1733], ["Ga", 0.8333, 1.0, 0.1733], ["Ga", 0.6667, 0.1667, 0.1733], ["Ga", 0.8333, 0.5, 0.1733], ["Ga", 0.0, 0.8333, 0.1733], ["Ga", 1.0, 0.3333, 0.1733], ["N", 0.0, 0.5, 0.1875], ["N", 0.1667, 0.8333, 0.1875], ["N", 0.0, 0.0, 0.1875], ["N", 0.1667, 0.3333, 0.1875], ["N", 0.3333, 0.6667, 0.1875], ["N", 0.3333, 0.1667, 0.1875], ["N", 0.5, 0.5, 0.1875], ["N", 0.6667, 0.8333, 0.1875], ["N", 0.5, 0.0, 0.1875], ["N", 0.6667, 0.3333, 0.1875], ["N", 0.8333, 0.6667, 0.1875], ["N", 0.8333, 0.1667, 0.1875], ["Ga", 0.0, 0.5, 0.231], ["Ga", 0.1667, 0.8333, 0.231], ["Ga", 0.0, 0.0, 0.231], ["Ga", 0.1667, 0.3333, 0.231], ["Ga", 0.3333, 0.6667, 0.231], ["Ga", 0.3333, 0.1667, 0.231], ["Ga", 0.5, 0.5, 0.231], ["Ga", 0.6667, 0.8333, 0.231], ["Ga", 0.5, 0.0, 0.231], ["Ga", 0.6667, 0.3333, 0.231], ["Ga", 0.8333, 0.6667, 0.231], ["Ga", 0.8333, 0.1667, 0.231], ["N", 0.1667, 0.6667, 0.2453], ["N", 0.3333, 1.0, 0.2453], ["N", 0.1667, 0.1667, 0.2453], ["N", 0.3333, 0.5, 0.2453], ["N", 0.5, 0.8333, 0.2453], ["N", 0.5, 0.3333, 0.2453], ["N", 0.6667, 0.6667, 0.2453], ["N", 0.8333, 1.0, 0.2453], ["N", 0.6667, 0.1667, 0.2453], ["N", 0.8333, 0.5, 0.2453], ["N", 0.0, 0.8333, 0.2453], ["N", 1.0, 0.3333, 0.2453], ["H", 0.3333, 1.0, 0.268], ["H", 0.1667, 0.1667, 0.268], ["H", 0.3333, 0.5, 0.268], ["H", 0.5, 0.8333, 0.268], ["H", 0.6667, 0.6667, 0.268], ["H", 0.6667, 0.1667, 0.268], ["H", 0.8333, 0.5, 0.268], ["H", 0.0, 0.8333, 0.268], ["H", 1.0, 0.3333, 0.268], ["O", 0.9861, 0.5085, 0.6633], ["O", 0.0267, 0.3437, 0.9129], ["Ti", 0.4261, 0.0569, 0.6902], ["O", 0.6696, 0.7196, 0.9097], ["Ti", 0.1672, 0.9865, 0.8978], ["O", 0.6598, 0.1613, 0.8072], ["O", 0.0944, 0.5178, 0.8595], ["Ti", 0.6425, 0.5427, 0.8074], ["O", 0.6862, 0.8468, 0.6626], ["O", 0.7335, 0.6326, 0.841], ["Ti", 0.8201, 0.3346, 0.9352], ["O", 0.5015, 0.3576, 0.8454], ["O", 0.9424, 0.9254, 0.854], ["O", 0.6507, 0.5175, 0.7113], ["Ti", 0.3654, 0.2986, 0.873], ["O", 0.9191, 0.3717, 0.8228], ["O", 0.979, 0.8507, 0.9114], ["O", 0.1412, 0.1683, 0.816], ["O", 0.8666, 0.4409, 0.901], ["La", 0.6616, 0.7976, 0.8554], ["Ti", 0.6586, 0.6511, 0.6901], ["O", 0.8292, 0.7154, 0.9605], ["O", 0.6641, 0.1654, 0.9173], ["O", 0.1251, 0.1362, 0.913], ["Ti", 0.5785, 0.2367, 0.8366], ["O", 0.5081, 0.6788, 0.7079], ["Ti", 0.9073, 0.3382, 0.8664], ["O", 0.6622, 0.8475, 0.9591], ["O", 0.3232, 0.637, 0.6638], ["Ti", 0.8448, 0.4885, 0.6856], ["O", 0.8239, 0.0155, 0.9158], ["O", 0.7315, 0.3417, 0.7504], ["O", 0.4265, 0.0774, 0.8381], ["O", 0.4607, 0.2809, 0.9056], ["Ti", 0.2413, 0.3065, 0.7877], ["O", 0.832, 0.1805, 0.9583], ["O", 0.1981, 0.8195, 0.9607], ["Ti", 0.0773, 0.5619, 0.8183], ["O", 0.2809, 0.4003, 0.8644], ["O", 0.5457, 0.6533, 0.8081], ["Ti", 0.8209, 0.9715, 0.6868], ["O", 0.3374, 0.0986, 0.7265], ["O", 0.9719, 0.9633, 0.6649], ["O", 0.8061, 0.1729, 0.7654], ["Ti", 0.0039, 0.1605, 0.9323], ["O", 0.194, 0.181, 0.758], ["La", 0.1993, 0.9508, 0.8225], ["O", 0.5126, 0.5536, 0.9608], ["O", 0.8857, 0.3408, 0.7073], ["Ti", 0.0249, 0.3015, 0.6898], ["O", 0.6914, 0.0025, 0.714], ["Ti", 0.9824, 0.0879, 0.8399], ["Ti", 0.2742, 0.5554, 0.8777], ["Ti", 0.8004, 0.3313, 0.7876], ["O", 0.384, 0.1814, 0.9618], ["O", 0.327, 0.3337, 0.71], ["O", 0.1465, 0.8539, 0.8717], ["Ti", 0.4822, 0.1704, 0.9324], ["O", 0.3279, 0.995, 0.9158], ["O", 0.202, 0.6559, 0.9122], ["La", 0.5156, 0.3319, 0.7426], ["O", 0.3409, 0.6763, 0.9597], ["O", 0.502, 0.9997, 0.9588], ["O", 0.0247, 0.683, 0.8264], ["Ti", 0.6564, 0.0029, 0.9331], ["O", 0.8088, 0.8219, 0.7078], ["O", 0.3509, 0.138, 0.6667], ["O", 0.5879, 0.1842, 0.7097], ["O", 0.0981, 0.9426, 0.7169], ["Ti", 0.1519, 0.4834, 0.9373], ["O", 0.3279, 0.9667, 0.7785], ["Ti", 0.2339, 0.9059, 0.7465], ["O", 0.9345, 0.1911, 0.8642], ["O", 0.5086, 0.8518, 0.9156], ["O", 0.4332, 0.3961, 0.786], ["O", 0.1537, 0.7041, 0.7439], ["O", 0.9803, 0.5149, 0.7765], ["O", 0.1758, 0.4733, 0.7146], ["O", 0.82, 0.6534, 0.6651], ["Ti", 0.1979, 0.1565, 0.7187], ["O", 0.4891, 0.9849, 0.6632], ["La", 0.9252, 0.6667, 0.8757], ["O", 0.3362, 0.529, 0.9158], ["Ti", 0.9474, 0.6599, 0.7582], ["O", 0.1765, 0.3587, 0.664], ["O", 0.9275, 0.6486, 0.7163], ["Ti", 0.8335, 0.8396, 0.9352], ["O", 0.6823, 0.3387, 0.9574], ["Ti", 0.186, 0.5578, 0.7514], ["O", 0.587, 0.8842, 0.766], ["O", 0.7686, 0.6125, 0.7766], ["Ti", 0.6917, 0.0236, 0.7952], ["Ti", 0.5153, 0.837, 0.7273], ["O", 0.3741, 0.6732, 0.7542], ["O", 0.998, 0.4789, 0.9589], ["Ti", 0.5076, 0.6677, 0.9346], ["Ti", 0.7428, 0.1978, 0.7274], ["O", 0.2339, 0.1157, 0.8657], ["O", 0.1253, 0.8237, 0.665], ["O", 0.4226, 0.6888, 0.8626], ["O", 0.824, 0.0109, 0.8156], ["O", 0.2614, 0.6639, 0.8061], ["O", 0.0564, 0.8343, 0.7705], ["O", 0.701, 0.368, 0.6641], ["O", 0.7209, 0.2677, 0.8616], ["O", 0.1461, 0.3326, 0.9597], ["O", 0.4972, 0.5277, 0.664], ["Ti", 0.3416, 0.5211, 0.687], ["Ti", 0.3163, 0.8176, 0.9345], ["O", 0.6726, 0.3826, 0.8045], ["O", 0.0181, 0.158, 0.7095], ["O", 0.9691, 0.0104, 0.96], ["O", 0.8802, 0.1632, 0.6643], ["Ti", 0.4496, 0.7366, 0.7955], ["Ti", 0.9939, 0.8215, 0.6888], ["O", 0.5473, 0.8882, 0.8199], ["O", 0.3919, 0.895, 0.7196], ["O", 0.1669, 0.4146, 0.7783]]}, "structure_after_r2scan": {"lattice_angstrom": [[9.567, 5.524, 0.0], [-9.567, 5.524, 0.0], [0.0, 0.0, 44.966]], "sites_fractional": [["Ga", 0.0006, 0.5022, 0.6226], ["Ga", 0.1639, 0.8326, 0.6253], ["Ga", 0.9981, 0.9964, 0.6245], ["Ga", 0.1677, 0.3348, 0.6227], ["Ga", 0.3329, 0.6653, 0.6236], ["Ga", 0.3368, 0.1626, 0.6259], ["Ga", 0.4996, 0.5009, 0.6232], ["Ga", 0.6672, 0.8341, 0.6219], ["Ga", 0.4983, 0.9961, 0.6232], ["Ga", 0.6695, 0.3356, 0.6242], ["Ga", 0.8325, 0.6654, 0.6233], ["Ga", 0.8367, 0.167, 0.6241], ["N", 0.1681, 0.6689, 0.6101], ["N", 0.331, 0.996, 0.6095], ["N", 0.1684, 0.1651, 0.6117], ["N", 0.3335, 0.4993, 0.6087], ["N", 0.4992, 0.8303, 0.6091], ["N", 0.5003, 0.3328, 0.6107], ["N", 0.6671, 0.6663, 0.6092], ["N", 0.8354, 0.0014, 0.609], ["N", 0.6683, 0.1665, 0.6108], ["N", 0.834, 0.5012, 0.6086], ["N", 0.9985, 0.832, 0.6094], ["N", 0.0005, 0.3346, 0.6094], ["Ga", 0.1671, 0.6678, 0.5665], ["Ga", 0.3324, 0.9992, 0.5665], ["Ga", 0.1672, 0.166, 0.5671], ["Ga", 0.3336, 0.5002, 0.5658], ["Ga", 0.4996, 0.8328, 0.566], ["Ga", 0.4998, 0.333, 0.5668], ["Ga", 0.667, 0.6665, 0.566], ["Ga", 0.8342, 0.0006, 0.566], ["Ga", 0.6672, 0.1668, 0.5668], ["Ga", 0.8333, 0.5004, 0.5658], ["Ga", 0.0, 0.8331, 0.5664], ["Ga", 0.9998, 0.3335, 0.5661], ["N", 0.0, 0.5, 0.552], ["N", 0.1667, 0.8333, 0.552], ["N", 0.0, 0.0, 0.552], ["N", 0.1667, 0.3333, 0.552], ["N", 0.3333, 0.6667, 0.552], ["N", 0.3333, 0.1667, 0.552], ["N", 0.5, 0.5, 0.552], ["N", 0.6667, 0.8333, 0.552], ["N", 0.5, 0.0, 0.552], ["N", 0.6667, 0.3333, 0.552], ["N", 0.8333, 0.6667, 0.552], ["N", 0.8333, 0.1667, 0.552], ["Ga", 0.0, 0.5, 0.5085], ["Ga", 0.1667, 0.8333, 0.5085], ["Ga", 0.0, 0.0, 0.5085], ["Ga", 0.1667, 0.3333, 0.5085], ["Ga", 0.3333, 0.6667, 0.5085], ["Ga", 0.3333, 0.1667, 0.5085], ["Ga", 0.5, 0.5, 0.5085], ["Ga", 0.6667, 0.8333, 0.5085], ["Ga", 0.5, 0.0, 0.5085], ["Ga", 0.6667, 0.3333, 0.5085], ["Ga", 0.8333, 0.6667, 0.5085], ["Ga", 0.8333, 0.1667, 0.5085], ["N", 0.1667, 0.6667, 0.4942], ["N", 0.3333, 1.0, 0.4942], ["N", 0.1667, 0.1667, 0.4942], ["N", 0.3333, 0.5, 0.4942], ["N", 0.5, 0.8333, 0.4942], ["N", 0.5, 0.3333, 0.4942], ["N", 0.6667, 0.6667, 0.4942], ["N", 0.8333, 1.0, 0.4942], ["N", 0.6667, 0.1667, 0.4942], ["N", 0.8333, 0.5, 0.4942], ["N", 0.0, 0.8333, 0.4942], ["N", 1.0, 0.3333, 0.4942], ["Ga", 0.1667, 0.6667, 0.4507], ["Ga", 0.3333, 1.0, 0.4507], ["Ga", 0.1667, 0.1667, 0.4507], ["Ga", 0.3333, 0.5, 0.4507], ["Ga", 0.5, 0.8333, 0.4507], ["Ga", 0.5, 0.3333, 0.4507], ["Ga", 0.6667, 0.6667, 0.4507], ["Ga", 0.8333, 1.0, 0.4507], ["Ga", 0.6667, 0.1667, 0.4507], ["Ga", 0.8333, 0.5, 0.4507], ["Ga", 0.0, 0.8333, 0.4507], ["Ga", 1.0, 0.3333, 0.4507], ["N", 0.0, 0.5, 0.4365], ["N", 0.1667, 0.8333, 0.4365], ["N", 0.0, 0.0, 0.4365], ["N", 0.1667, 0.3333, 0.4365], ["N", 0.3333, 0.6667, 0.4365], ["N", 0.3333, 0.1667, 0.4365], ["N", 0.5, 0.5, 0.4365], ["N", 0.6667, 0.8333, 0.4365], ["N", 0.5, 0.0, 0.4365], ["N", 0.6667, 0.3333, 0.4365], ["N", 0.8333, 0.6667, 0.4365], ["N", 0.8333, 0.1667, 0.4365], ["Ga", 0.0, 0.5, 0.3929], ["Ga", 0.1667, 0.8333, 0.3929], ["Ga", 0.0, 0.0, 0.3929], ["Ga", 0.1667, 0.3333, 0.3929], ["Ga", 0.3333, 0.6667, 0.3929], ["Ga", 0.3333, 0.1667, 0.3929], ["Ga", 0.5, 0.5, 0.3929], ["Ga", 0.6667, 0.8333, 0.3929], ["Ga", 0.5, 0.0, 0.3929], ["Ga", 0.6667, 0.3333, 0.3929], ["Ga", 0.8333, 0.6667, 0.3929], ["Ga", 0.8333, 0.1667, 0.3929], ["N", 0.1667, 0.6667, 0.3787], ["N", 0.3333, 1.0, 0.3787], ["N", 0.1667, 0.1667, 0.3787], ["N", 0.3333, 0.5, 0.3787], ["N", 0.5, 0.8333, 0.3787], ["N", 0.5, 0.3333, 0.3787], ["N", 0.6667, 0.6667, 0.3787], ["N", 0.8333, 1.0, 0.3787], ["N", 0.6667, 0.1667, 0.3787], ["N", 0.8333, 0.5, 0.3787], ["N", 0.0, 0.8333, 0.3787], ["N", 1.0, 0.3333, 0.3787], ["H", 0.3333, 1.0, 0.356], ["H", 0.1667, 0.1667, 0.356], ["H", 0.3333, 0.5, 0.356], ["H", 0.5, 0.8333, 0.356], ["H", 0.6667, 0.6667, 0.356], ["H", 0.6667, 0.1667, 0.356], ["H", 0.8333, 0.5, 0.356], ["H", 0.0, 0.8333, 0.356], ["H", 1.0, 0.3333, 0.356], ["Ga", 0.9992, 0.4982, 0.9999], ["Ga", 0.1685, 0.8316, 0.0004], ["Ga", 0.9977, 1.0, 0.0002], ["Ga", 0.1648, 0.3317, 0.0001], ["Ga", 0.3335, 0.6668, 0.001], ["Ga", 0.337, 0.1673, 0.001], ["Ga", 0.5013, 0.5046, 0.0004], ["Ga", 0.6657, 0.834, 0.0008], ["Ga", 0.4982, 0.9996, 0.0001], ["Ga", 0.6664, 0.3349, 0.999], ["Ga", 0.8324, 0.6708, 0.0002], ["Ga", 0.8321, 0.1675, 0.9997], ["N", 0.1646, 0.6628, 0.0147], ["N", 0.3329, 0.9988, 0.015], ["N", 0.1678, 0.1662, 0.0135], ["N", 0.331, 0.498, 0.0143], ["N", 0.4992, 0.8338, 0.0147], ["N", 0.5032, 0.3385, 0.014], ["N", 0.6671, 0.6696, 0.0154], ["N", 0.8319, 0.0017, 0.0147], ["N", 0.6654, 0.1682, 0.0139], ["N", 0.8337, 0.5027, 0.013], ["N", 0.003, 0.8356, 0.0138], ["N", 0.9984, 0.332, 0.0146], ["Ga", 0.1663, 0.6659, 0.0578], ["Ga", 0.3334, 0.9995, 0.0579], ["Ga", 0.1668, 0.1667, 0.0574], ["Ga", 0.3329, 0.4996, 0.0576], ["Ga", 0.5001, 0.8336, 0.0578], ["Ga", 0.5011, 0.3346, 0.0575], ["Ga", 0.6667, 0.6672, 0.0581], ["Ga", 0.8329, 0.0004, 0.0577], ["Ga", 0.6666, 0.1669, 0.0573], ["Ga", 0.8334, 0.5004, 0.0571], ["Ga", 0.0007, 0.8338, 0.0574], ["Ga", 0.9997, 0.333, 0.0577], ["N", 0.0, 0.5, 0.072], ["N", 0.1667, 0.8333, 0.072], ["N", 0.0, 0.0, 0.072], ["N", 0.1667, 0.3333, 0.072], ["N", 0.3333, 0.6667, 0.072], ["N", 0.3333, 0.1667, 0.072], ["N", 0.5, 0.5, 0.072], ["N", 0.6667, 0.8333, 0.072], ["N", 0.5, 0.0, 0.072], ["N", 0.6667, 0.3333, 0.072], ["N", 0.8333, 0.6667, 0.072], ["N", 0.8333, 0.1667, 0.072], ["Ga", 0.0, 0.5, 0.1155], ["Ga", 0.1667, 0.8333, 0.1155], ["Ga", 0.0, 0.0, 0.1155], ["Ga", 0.1667, 0.3333, 0.1155], ["Ga", 0.3333, 0.6667, 0.1155], ["Ga", 0.3333, 0.1667, 0.1155], ["Ga", 0.5, 0.5, 0.1155], ["Ga", 0.6667, 0.8333, 0.1155], ["Ga", 0.5, 0.0, 0.1155], ["Ga", 0.6667, 0.3333, 0.1155], ["Ga", 0.8333, 0.6667, 0.1155], ["Ga", 0.8333, 0.1667, 0.1155], ["N", 0.1667, 0.6667, 0.1298], ["N", 0.3333, 1.0, 0.1298], ["N", 0.1667, 0.1667, 0.1298], ["N", 0.3333, 0.5, 0.1298], ["N", 0.5, 0.8333, 0.1298], ["N", 0.5, 0.3333, 0.1298], ["N", 0.6667, 0.6667, 0.1298], ["N", 0.8333, 1.0, 0.1298], ["N", 0.6667, 0.1667, 0.1298], ["N", 0.8333, 0.5, 0.1298], ["N", 0.0, 0.8333, 0.1298], ["N", 1.0, 0.3333, 0.1298], ["Ga", 0.1667, 0.6667, 0.1733], ["Ga", 0.3333, 1.0, 0.1733], ["Ga", 0.1667, 0.1667, 0.1733], ["Ga", 0.3333, 0.5, 0.1733], ["Ga", 0.5, 0.8333, 0.1733], ["Ga", 0.5, 0.3333, 0.1733], ["Ga", 0.6667, 0.6667, 0.1733], ["Ga", 0.8333, 1.0, 0.1733], ["Ga", 0.6667, 0.1667, 0.1733], ["Ga", 0.8333, 0.5, 0.1733], ["Ga", 0.0, 0.8333, 0.1733], ["Ga", 1.0, 0.3333, 0.1733], ["N", 0.0, 0.5, 0.1875], ["N", 0.1667, 0.8333, 0.1875], ["N", 0.0, 0.0, 0.1875], ["N", 0.1667, 0.3333, 0.1875], ["N", 0.3333, 0.6667, 0.1875], ["N", 0.3333, 0.1667, 0.1875], ["N", 0.5, 0.5, 0.1875], ["N", 0.6667, 0.8333, 0.1875], ["N", 0.5, 0.0, 0.1875], ["N", 0.6667, 0.3333, 0.1875], ["N", 0.8333, 0.6667, 0.1875], ["N", 0.8333, 0.1667, 0.1875], ["Ga", 0.0, 0.5, 0.231], ["Ga", 0.1667, 0.8333, 0.231], ["Ga", 0.0, 0.0, 0.231], ["Ga", 0.1667, 0.3333, 0.231], ["Ga", 0.3333, 0.6667, 0.231], ["Ga", 0.3333, 0.1667, 0.231], ["Ga", 0.5, 0.5, 0.231], ["Ga", 0.6667, 0.8333, 0.231], ["Ga", 0.5, 0.0, 0.231], ["Ga", 0.6667, 0.3333, 0.231], ["Ga", 0.8333, 0.6667, 0.231], ["Ga", 0.8333, 0.1667, 0.231], ["N", 0.1667, 0.6667, 0.2453], ["N", 0.3333, 1.0, 0.2453], ["N", 0.1667, 0.1667, 0.2453], ["N", 0.3333, 0.5, 0.2453], ["N", 0.5, 0.8333, 0.2453], ["N", 0.5, 0.3333, 0.2453], ["N", 0.6667, 0.6667, 0.2453], ["N", 0.8333, 1.0, 0.2453], ["N", 0.6667, 0.1667, 0.2453], ["N", 0.8333, 0.5, 0.2453], ["N", 0.0, 0.8333, 0.2453], ["N", 1.0, 0.3333, 0.2453], ["H", 0.3333, 1.0, 0.268], ["H", 0.1667, 0.1667, 0.268], ["H", 0.3333, 0.5, 0.268], ["H", 0.5, 0.8333, 0.268], ["H", 0.6667, 0.6667, 0.268], ["H", 0.6667, 0.1667, 0.268], ["H", 0.8333, 0.5, 0.268], ["H", 0.0, 0.8333, 0.268], ["H", 1.0, 0.3333, 0.268], ["O", 0.9884, 0.5079, 0.6636], ["O", 0.0192, 0.3303, 0.9121], ["Ti", 0.4268, 0.0536, 0.6896], ["O", 0.6681, 0.713, 0.9099], ["Ti", 0.161, 0.9694, 0.898], ["O", 0.6581, 0.1513, 0.8051], ["O", 0.1059, 0.4999, 0.8588], ["Ti", 0.6451, 0.5293, 0.8072], ["O", 0.6858, 0.8457, 0.6627], ["O", 0.7245, 0.6179, 0.842], ["Ti", 0.8137, 0.3233, 0.9345], ["O", 0.4997, 0.3246, 0.8457], ["O", 0.9438, 0.9072, 0.8524], ["O", 0.652, 0.517, 0.7112], ["Ti", 0.3645, 0.2744, 0.8724], ["O", 0.9262, 0.3585, 0.8227], ["O", 0.9724, 0.8403, 0.9113], ["O", 0.1547, 0.1583, 0.8145], ["O", 0.8618, 0.427, 0.8995], ["La", 0.668, 0.7933, 0.8546], ["Ti", 0.6582, 0.651, 0.6903], ["O", 0.8261, 0.7078, 0.9608], ["O", 0.6573, 0.1539, 0.9174], ["O", 0.1247, 0.126, 0.9126], ["Ti", 0.5845, 0.2109, 0.8381], ["O", 0.5062, 0.6743, 0.7084], ["Ti", 0.918, 0.3217, 0.8665], ["O", 0.6609, 0.8412, 0.9593], ["O", 0.3223, 0.6371, 0.6641], ["Ti", 0.8473, 0.4899, 0.6857], ["O", 0.8208, 0.0078, 0.9157], ["O", 0.7243, 0.3327, 0.752], ["O", 0.4343, 0.0503, 0.8411], ["O", 0.4575, 0.2642, 0.9056], ["Ti", 0.2563, 0.309, 0.7898], ["O", 0.8274, 0.1726, 0.9581], ["O", 0.1929, 0.8099, 0.9608], ["Ti", 0.0845, 0.5501, 0.8187], ["O", 0.2927, 0.387, 0.8627], ["O", 0.5471, 0.6458, 0.8067], ["Ti", 0.8171, 0.9714, 0.6873], ["O", 0.3314, 0.0935, 0.7243], ["O", 0.9732, 0.9657, 0.6655], ["O", 0.8128, 0.1714, 0.7648], ["Ti", 0.0056, 0.1531, 0.932], ["O", 0.2134, 0.2013, 0.7569], ["La", 0.2072, 0.9221, 0.8239], ["O", 0.5112, 0.5461, 0.9607], ["O", 0.885, 0.343, 0.708], ["Ti", 0.0222, 0.3022, 0.6899], ["O", 0.6914, 0.0001, 0.714], ["Ti", 0.9955, 0.0744, 0.8385], ["Ti", 0.2833, 0.5385, 0.8765], ["Ti", 0.8046, 0.3265, 0.7889], ["O", 0.3797, 0.1702, 0.9619], ["O", 0.324, 0.3282, 0.7066], ["O", 0.141, 0.8317, 0.8736], ["Ti", 0.4758, 0.1531, 0.9329], ["O", 0.324, 0.9808, 0.9159], ["O", 0.195, 0.6441, 0.9128], ["La", 0.5093, 0.3251, 0.7405], ["O", 0.337, 0.6666, 0.9597], ["O", 0.4991, 0.9925, 0.959], ["O", 0.0204, 0.6608, 0.8279], ["Ti", 0.6542, 0.9934, 0.9329], ["O", 0.8078, 0.8214, 0.7079], ["O", 0.36, 0.1393, 0.6655], ["O", 0.587, 0.1819, 0.7091], ["O", 0.0905, 0.9402, 0.7188], ["Ti", 0.1446, 0.4765, 0.9361], ["O", 0.3324, 0.9775, 0.7774], ["Ti", 0.2337, 0.9056, 0.7462], ["O", 0.9564, 0.1815, 0.8631], ["O", 0.5033, 0.8404, 0.9164], ["O", 0.4492, 0.3892, 0.7873], ["O", 0.1574, 0.7018, 0.7437], ["O", 0.9876, 0.5069, 0.776], ["O", 0.1781, 0.4702, 0.7159], ["O", 0.8225, 0.6557, 0.6653], ["Ti", 0.1942, 0.1562, 0.7183], ["O", 0.4879, 0.9765, 0.6632], ["La", 0.9139, 0.6517, 0.8762], ["O", 0.3361, 0.5206, 0.9153], ["Ti", 0.9521, 0.6531, 0.7584], ["O", 0.172, 0.3603, 0.6637], ["O", 0.9293, 0.6478, 0.7164], ["Ti", 0.8297, 0.8317, 0.9356], ["O", 0.6821, 0.3332, 0.9573], ["Ti", 0.1868, 0.5553, 0.7525], ["O", 0.593, 0.88, 0.7658], ["O", 0.7745, 0.6022, 0.7772], ["Ti", 0.7026, 0.0186, 0.7941], ["Ti", 0.5145, 0.8339, 0.7276], ["O", 0.3756, 0.6734, 0.7548], ["O", 0.9947, 0.4715, 0.9583], ["Ti", 0.5055, 0.6593, 0.9343], ["Ti", 0.7423, 0.1997, 0.7284], ["O", 0.2268, 0.0921, 0.8648], ["O", 0.1284, 0.8296, 0.6657], ["O", 0.4283, 0.6772, 0.8615], ["O", 0.839, 0.0096, 0.8137], ["O", 0.2673, 0.6785, 0.8071], ["O", 0.0602, 0.8256, 0.772], ["O", 0.7031, 0.3703, 0.6641], ["O", 0.7299, 0.2314, 0.8614], ["O", 0.1419, 0.3245, 0.9589], ["O", 0.4981, 0.5293, 0.6639], ["Ti", 0.3403, 0.5194, 0.6869], ["Ti", 0.3109, 0.8053, 0.9348], ["O", 0.6916, 0.3813, 0.8092], ["O", 0.0166, 0.1589, 0.7096], ["O", 0.967, 0.0035, 0.9599], ["O", 0.8776, 0.1636, 0.6646], ["Ti", 0.455, 0.7339, 0.7958], ["Ti", 0.993, 0.8235, 0.6892], ["O", 0.5614, 0.8866, 0.8199], ["O", 0.3931, 0.8948, 0.7204], ["O", 0.1884, 0.426, 0.7827]]}, "definitions": "The barrier for holes is the channel's valence edge less the insulator's, and that for electrons is the insulator's conduction edge less the channel's. By our own rule, the glass's valence edge passes over one filled level for every 20 anions, which in oxides usually puts it 0.2 to 0.7 eV under the highest, and with nitrogen can put it further. Its conduction edge passes over up to as many empty levels that are spread over fewer than ten atoms.", "run_times": ["r²SCAN and HSE06 on the channel's crystal (4 atoms): 11 s on 16 vCPUs (Intel Xeon).", "melt, quench and vibrations of the glass with PET-MAD, 6 runs (103 atoms): 2,881 to 3,139 s each on 4 vCPUs (AMD EPYC).", "r²SCAN relaxation of the glass in the DFT code, 6 runs (103 atoms): 162 to 531 s each on 16 vCPUs (AMD EPYC, Intel Xeon).", "levels of the glass in the DFT code, once with HSE06 and twice with dielectric-dependent PBE0, 6 runs (103 atoms): 287 to 853 s each on 16 vCPUs (AMD EPYC, Intel Xeon).", "melt and quench of the insulator on the channel with PET-MAD, 10 runs (286 atoms): 755 to 1,679 s each on 16 vCPUs (AMD EPYC, Intel Xeon).", "r²SCAN relaxation of the stack in the DFT code, 10 runs (376 atoms): 482 to 861 s each on 16 vCPUs (AMD EPYC, Intel Xeon)."]}